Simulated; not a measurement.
{"material": "C2/m Ni₃Sn₄(20-1) on Pmn2₁ WTe₂(001)", "family": "joints between two conductors", "design": {"substrate": "WTe2", "film": "Ni3Sn4", "fit": 1}, "method": "One abrupt interface between two stoichiometric slabs in vacuum, at 0 K, with the film strained to the substrate. Indices are on the axes of each space group's standard setting. Each crystal was relaxed beforehand in r²SCAN+rVV10 in VASP. The learned potential PET-MAD ranked its faces and endings, and with D3 chose the arrangement, and but for magnetic metals and some other magnets set the film's thinning and inner displacements and each slab's far face, which DFT holds as they are. r²SCAN+rVV10 in our DFT code (PAW, 480 eV, dipole correction) relaxed up to 6 Å on each side of the interface, and the same atoms of each slab alone, for up to three pairs of endings. The values are those of the pair with the highest work of separation less the cost of its two cuts, which is the potential's less what the bare slabs gain in DFT.", "check_against_measurements": {"summary": "The works were compared with published values for 30 pairs. The 6 pairs of solid elements, whose values rest on estimated surface energies, were 0.27 J/m² off (root mean square), but the 24 of a metal on a carbide, nitride or boride, mostly measured as liquid drops and then raised by 28% (the median by which the solid metals' calculated surface energies exceed their liquids' measured surface tensions), were 1.3 J/m² too high on average, and their differences hardly beat predicting none (1.15 against 1.26 J/m²). The work functions of 41 faces, nearly all of elements, were 0.31 eV off, and 0.11 eV too low on average. Works between other compounds, and the distance, are unchecked. About a fifth of the library was added after this comparison: most of its magnets, ordered alloys and semimetals, every crystal of over 24 atoms, and those with Pr, Nd or a noble gas.", "properties": {"work of separation": {"bar": "missed, with an error in a change of 1.18 J/m², against a bar of 0.45 and 1.44 for predicting no change", "least_change_taken_as_resolved": "1.45 J/m²"}, "contact potential": {"bar": "missed, with an error in a change of 0.41 eV, against a bar of 0.30 and 0.82 for predicting no change", "least_change_taken_as_resolved": "0.45 eV"}}}, "warnings": ["Nothing tests how far the two crystals would react in time, or whether this interface could be grown. Other faces, endings or oxygen contents can give very different values."], "caution": "Some of these results are doubtful; see the notes after them.", "substrate": {"formula": "WTe2", "space_group": "Pmn2_1", "lattice_lengths_A": [3.497, 6.279, 14.387], "face": "(001)", "cells_in_the_ending": 1, "outer_planes_before_relaxing": "Te, Te at 0.6 Å, W₂ at 2.1 Å", "on_the_relaxed_bare_face": "each element's outermost atom lies at a depth of 0.0 Å for Te and 2.0 Å for W", "bare_work_function_eV": 4.67}, "film": {"formula": "Ni3Sn4", "space_group": "C2/m", "lattice_lengths_A": [12.135, 4.041, 5.201], "face": "(20-1)", "cells_in_the_ending": 1, "outer_planes_before_relaxing": "Sn, Ni at 0.3 Å, Ni at 0.7 Å, Ni at 1.2 Å", "on_the_relaxed_bare_face": "each element's outermost atom lies at a depth of 0.0 Å for Sn and 0.5 Å for Ni", "note": "The lattice lengths are the unstrained crystal's, and the bare levels the strained film's.", "bare_work_function_eV": 4.45}, "fit": "3 cells of Ni₃Sn₄(20-1) on 4 of WTe₂(001), with [132] along [210], in 87.8 Å² and 111 atoms; the film is strained by +3.6% and +1.7% in the plane and −1.2% along its normal", "values": {"work_of_separation_J_per_m2": 0.65, "shortest_distance_across_A": 2.56, "contact_potential_eV": -0.22}, "standard_errors": {}, "definitions": {"work_of_separation_J_per_m2": "The energy to part the interface into two relaxed slabs, with the film still strained.", "shortest_distance_across_A": "The shortest distance between an atom of the substrate and one of the film.", "contact_potential_eV": "The film's work function less the substrate's, on the bare faces that join."}, "search": ["the learned potential PET-MAD, with D3's dispersion, relaxed 48 placings of 3 pairs of endings, and has a work of separation of 0.87 J/m² for this one", "WTe₂ ends, before relaxing and in one cell of its face, in Te, Te at 0.6 Å, W₂ at 2.1 Å", "Ni₃Sn₄ ends, before relaxing and in one cell of its face, in Sn, Ni at 0.3 Å, Ni at 0.7 Å, Ni at 1.2 Å"], "other_endings": ["in the same DFT with Ni₃Sn₄ ending in Sn, Sn at 1.3 Å, Ni at 1.7 Å, Ni at 2.1 Å (the cut goes through a plane of Sn₂, and leaves it partly filled, with Sn), which ranks 0.26 J/m² behind: contact potential −0.34 eV and work of separation 0.40 J/m², with a bare work function of 4.33 eV for Ni₃Sn₄ and Sn–Te nearest across (its joined cell's furthest atom, of Sn, moved 0.46 Å)", "in the same DFT with Ni₃Sn₄ ending in Sn₂, Sn at 1.6 Å, Ni at 1.9 Å, Ni at 2.4 Å, which ranks 0.29 J/m² behind: contact potential +0.06 eV and work of separation 0.35 J/m², with a bare work function of 4.73 eV for Ni₃Sn₄ and Sn–Te nearest across (its joined cell's furthest atom, of W, moved 0.70 Å)"], "bonding": "shortest distance across 2.56 Å (Ni–Te, the film's atom first); contacts within 1.17 times their covalent radii and 0.7 Å of both atoms' shortest: Ni–Te 5.7 per nm² at 2.56–3.03 Å, Sn–Te 4.6 per nm² at 2.91–3.15 Å", "structure": {"cell_A": [[6.993, 6.279, 0.0], [-6.993, 6.279, 0.0], [0.0, 0.0, 38.4]], "symbols": "Te Te W W Te Te Te Te W W Te Te Te Te W W Te Te Te Te W W Te Te Te Te W W Te Te Te Te W W Te Te Te Te W W Te Te Te Te W W Te Te Sn Sn Sn Ni Ni Ni Sn Sn Sn Sn Ni Ni Ni Sn Sn Sn Sn Ni Ni Ni Sn Sn Sn Sn Ni Ni Ni Sn Sn Sn Sn Ni Ni Ni Sn Sn Sn Sn Ni Ni Ni Sn Sn Sn Sn Ni Ni Ni Sn Sn Sn Sn Ni Ni Ni Sn Sn Sn Sn Ni Ni Ni Sn", "substrate_atoms": 48, "positions_from_the_learned_potential_A": [[-1.74, 8.16, 6.72], [3.5, 4.99, 7.33], [-3.49, 8.79, 8.7], [-1.75, 6.55, 8.91], [-1.75, 10.34, 10.27], [-3.5, 7.17, 10.89], [3.51, 3.47, 13.86], [-1.78, 6.59, 14.63], [-1.94, 9.08, 15.96], [3.34, 5.12, 16.0], [-3.53, 7.53, 17.73], [-1.76, 10.94, 17.91], [1.76, 1.88, 6.72], [0.0, 4.99, 7.33], [0.01, 2.51, 8.7], [-5.25, 6.55, 8.91], [1.74, 4.06, 10.27], [0.0, 0.9, 10.89], [0.05, 3.39, 14.04], [-5.19, 6.63, 14.44], [1.99, 2.78, 15.95], [0.11, 5.08, 16.1], [0.0, 1.34, 17.15], [1.79, 4.45, 18.1], [1.76, 8.16, 6.72], [0.0, 11.27, 7.33], [0.01, 8.79, 8.7], [1.75, 6.55, 8.91], [1.74, 10.34, 10.27], [-0.0, 7.17, 10.89], [-0.06, 9.67, 14.02], [1.71, 6.61, 14.4], [1.86, 9.09, 15.85], [0.15, 11.37, 16.05], [-0.0, 7.61, 17.33], [1.76, 10.63, 18.09], [-1.74, 1.88, 6.72], [-3.49, 4.99, 7.33], [3.5, 8.79, 8.7], [5.24, 6.55, 8.91], [-1.75, 4.06, 10.27], [3.5, 7.17, 10.89], [-3.53, 3.58, 13.82], [5.21, 6.55, 14.49], [-1.94, 2.8, 15.8], [-3.62, 5.12, 16.11], [3.46, 7.54, 17.37], [-1.78, 4.33, 17.95], [0.72, 9.66, 31.68], [-3.96, 5.47, 31.44], [-1.84, 3.38, 30.07], [2.48, 9.66, 29.7], [-0.35, 9.66, 29.39], [-3.07, 5.47, 28.89], [-5.81, 5.47, 28.78], [-3.59, 3.38, 27.31], [-1.26, 9.66, 27.04], [-6.03, 5.47, 25.74], [-1.8, 3.39, 25.42], [2.43, 9.66, 25.02], [-0.36, 9.69, 24.6], [-3.1, 5.48, 24.26], [6.01, 5.5, 22.93], [1.5, 9.67, 22.78], [-3.42, 5.45, 21.28], [0.84, 11.77, 21.15], [-1.97, 7.55, 20.75], [2.26, 9.74, 20.4], [-0.35, 9.48, 20.29], [0.72, 1.29, 31.68], [3.03, 3.38, 31.44], [-1.84, 7.56, 30.07], [-4.52, 7.56, 29.7], [-0.35, 1.29, 29.39], [-3.07, 9.66, 28.89], [1.18, 3.38, 28.78], [-3.59, 7.57, 27.31], [-1.26, 1.29, 27.04], [0.96, 3.37, 25.74], [-1.8, 7.58, 25.42], [-4.56, 7.56, 25.02], [-0.37, 1.29, 24.58], [-3.1, 9.65, 24.26], [-0.98, 3.36, 22.94], [-5.52, 7.57, 22.72], [3.59, 3.39, 21.27], [0.86, 3.37, 21.15], [5.17, 5.42, 20.48], [-4.55, 7.56, 20.37], [-0.22, 1.3, 20.04], [0.72, 5.48, 31.68], [3.03, 7.56, 31.44], [5.15, 5.47, 30.07], [2.48, 5.47, 29.7], [-0.35, 5.47, 29.39], [3.93, 7.57, 28.89], [1.18, 7.57, 28.78], [3.41, 5.47, 27.31], [-1.26, 5.48, 27.04], [0.96, 7.56, 25.74], [5.2, 5.48, 25.42], [2.43, 5.47, 25.02], [-0.35, 5.44, 24.6], [3.9, 7.57, 24.32], [-0.86, 7.57, 23.03], [1.53, 5.47, 22.78], [3.57, 7.58, 20.41], [1.07, 7.57, 21.27], [-1.82, 3.43, 20.5], [2.27, 5.4, 20.39], [-0.33, 5.63, 20.37]], "relaxed_positions_A": [[-1.74, 8.16, 6.72], [3.5, 4.99, 7.33], [-3.49, 8.79, 8.7], [-1.75, 6.55, 8.91], [-1.75, 10.34, 10.27], [-3.5, 7.17, 10.89], [3.54, 3.5, 13.91], [-1.75, 6.69, 14.62], [-1.81, 9.18, 15.98], [3.5, 5.16, 16.05], [-3.52, 7.62, 17.67], [-1.75, 10.97, 18.05], [1.76, 1.88, 6.72], [0.0, 4.99, 7.33], [0.01, 2.51, 8.7], [-5.25, 6.55, 8.91], [1.74, 4.06, 10.27], [0.0, 0.9, 10.89], [0.06, 3.53, 14.01], [-5.2, 6.71, 14.55], [1.92, 2.9, 15.96], [0.04, 5.12, 16.16], [0.0, 1.38, 17.25], [1.83, 4.59, 18.1], [1.76, 8.16, 6.72], [0.0, 11.27, 7.33], [0.01, 8.79, 8.7], [1.75, 6.55, 8.91], [1.74, 10.34, 10.27], [0.0, 7.17, 10.89], [-0.04, 9.79, 13.97], [1.73, 6.69, 14.5], [1.77, 9.19, 15.88], [0.04, 11.42, 16.11], [0.01, 7.63, 17.43], [1.78, 10.75, 18.1], [-1.74, 1.88, 6.72], [-3.49, 4.99, 7.33], [3.5, 8.79, 8.7], [5.24, 6.55, 8.91], [-1.75, 4.06, 10.27], [3.5, 7.17, 10.89], [-3.54, 3.6, 13.87], [5.25, 6.69, 14.47], [-1.86, 2.91, 15.84], [-3.52, 5.14, 16.14], [3.49, 7.61, 17.34], [-1.77, 4.39, 18.06], [0.74, 9.75, 31.82], [-3.94, 5.56, 31.59], [-1.82, 3.47, 30.22], [2.5, 9.75, 29.85], [-0.33, 9.75, 29.54], [-3.05, 5.56, 29.04], [-5.79, 5.56, 28.93], [-3.57, 3.47, 27.46], [-1.24, 9.75, 27.19], [-6.01, 5.55, 25.89], [-1.78, 3.48, 25.57], [2.45, 9.75, 25.17], [-0.32, 9.79, 24.78], [-3.07, 5.59, 24.35], [6.04, 5.59, 23.08], [1.56, 9.77, 22.9], [-3.4, 5.56, 21.37], [0.82, 11.86, 21.29], [-1.94, 7.65, 20.91], [2.27, 9.87, 20.46], [-0.31, 9.59, 20.46], [0.74, 1.38, 31.82], [3.05, 3.47, 31.59], [-1.82, 7.65, 30.22], [-4.5, 7.65, 29.85], [-0.33, 1.37, 29.54], [-3.05, 9.75, 29.04], [1.2, 3.47, 28.93], [-3.57, 7.65, 27.46], [-1.24, 1.38, 27.19], [0.98, 3.46, 25.89], [-1.78, 7.67, 25.57], [-4.54, 7.65, 25.17], [-0.35, 1.38, 24.77], [-3.07, 9.72, 24.34], [-0.95, 3.46, 23.08], [-5.53, 7.66, 22.88], [3.61, 3.48, 21.37], [0.84, 3.47, 21.31], [5.19, 5.55, 20.59], [-4.55, 7.66, 20.52], [-0.21, 1.4, 20.15], [0.74, 5.56, 31.82], [3.05, 7.65, 31.59], [5.17, 5.56, 30.22], [2.5, 5.56, 29.85], [-0.33, 5.56, 29.54], [3.95, 7.66, 29.04], [1.2, 7.66, 28.93], [3.43, 5.56, 27.46], [-1.24, 5.56, 27.19], [0.98, 7.65, 25.89], [5.22, 5.57, 25.57], [2.45, 5.56, 25.17], [-0.32, 5.53, 24.78], [3.92, 7.66, 24.48], [-0.8, 7.66, 23.19], [1.58, 5.55, 22.9], [3.55, 7.68, 20.37], [1.1, 7.66, 21.4], [-1.81, 3.52, 20.58], [2.3, 5.47, 20.46], [-0.3, 5.72, 20.5]], "largest_force_eV_per_A": 0.051}, "notes_on_the_results": {"warnings": ["WTe₂ has few states at its Fermi level, which its faces, strain or doping can therefore move, and it's calculated without spin–orbit coupling."]}, "run_times": ["structure search with the learned potential PET-MAD and D3 (111 atoms): 278 s on 16 vCPUs (AMD EPYC).", "r²SCAN+rVV10 relaxation of a slab in our DFT code, 7 runs (48 to 111 atoms): 94 to 984 s each on 16 vCPUs (AMD EPYC, Intel Xeon).", "r²SCAN+rVV10 single point of a slab in our DFT code, 3 runs (111 atoms): 301 to 601 s each on 60 vCPUs (AMD EPYC, Intel Xeon).", "r²SCAN+rVV10 single point of a slab in our DFT code, 4 runs (48 to 63 atoms): 113 to 263 s each on 16 vCPUs (AMD EPYC)."]}